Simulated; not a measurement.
{"property": "adsorption energy", "adsorbate": "CHF3", "adsorbate_name": "trifluoromethane", "adsorbate_formula": "CHF3", "surface": "Mo(110), with half a layer of O in threefold hollows (2×1)", "series": ["Adsorption of the fluoromethanes on Mo(110), with half a layer of O in threefold hollows (2×1), changing the number of F", "Adsorption of compounds of C on Mo(110), with half a layer of O in threefold hollows (2×1), changing the ligands", "Adsorption of CHF3 on metals with adsorbed O, changing the metal, with its usual cover of O", "Adsorption of CHF3 on the metals, nitrides and oxides that meet in selective deposition, changing the surface"], "definition": "The energy of the slab with one adsorbate, less those of the relaxed clean slab and the free adsorbate, so that a negative one means binding. It has no zero-point, thermal or spin–orbit term.", "method": "Plane-wave PAW DFT, with a dipole correction and Gaussian smearing of 0.2 eV, extrapolated to none. r²SCAN+rVV10 relaxed the slabs at a cutoff of 570 eV with a Γ-centred 3×3 mesh. rev-vdW-DF2 and vdW-DF2 each relaxed the lowest structure and its references again, with no search of its own (so a looser form may be lower in it) and with the slab scaled to its own lattice, at 510 eV (570 for vdW-DF2). The free adsorbate is in a box, at Γ with 0.01 eV of smearing. The DFT code's cutoffs are the middle of a smooth edge, and its single points have its search for lower electronic states. The slab's runs have no spin.", "slab": "The slab was cut from the bulk crystal, with 4 atomic layers. The lowest 2 are held at the bulk's places. Its cell has 64 Mo and 8 O, and one adsorbate on one side, which is 0.89 per nm².", "search": "The learned potential PET-MAD with D3 and another learned potential proposed poses from 208 starts and 48 further moves. DFT took a few steps in 10 trials, and went on to relax 4. The search was for the whole molecule, and didn't look for its reactions, whose products may lie much lower. Starts were put in contact, so a barrier may lie between the gas and a structure here.", "known_errors": "This sort of face wasn't checked against measurements. On others r²SCAN+rVV10 mostly bound small adsorbates too strongly, with mean errors of 23% for atoms, radicals and CO on bare metals, 31% for other molecules there and 41% on bare conducting compounds. Against the RPA on its own structures, on Cu, Ru, Mo and TiN, r²SCAN+rVV10 bound molecules more strongly by 0.42 eV on average (44%, in 38 cases), and atoms and radicals by 0.45 eV (12%, in 17). rev-vdW-DF2 did so by 21% and 13%. In 70 random cases, two searches that were at least as thorough as this one differed by over 0.05 eV in five (by up to 1.2 eV, or about 50%), and in a sixth only one of them found a minimum with the molecule whole. So a lower structure is missed in a few per cent or more. In 25 cases, 1.3 to 2 times the area moved the energy by 0.02 eV on average (1%), and 0.19 at most. On ten metallic faces two more held layers moved CO's and O's energies by 0.06 eV on average (2%), and by 0.13 at most.", "notes": ["The pattern of O is borrowed from W(110)."], "adsorption_energy_eV": {"r²SCAN+rVV10": -0.37, "rev-vdW-DF2": -0.26, "vdW-DF2": -0.29}, "agreement": "The 3 functionals agree on the sign. They span 0.11 eV, or 30% of r²SCAN+rVV10's value.", "in_r²SCAN+rVV10": {"geometry": {"about": "A bond here is a distance within 0.4 Å of the sum of two covalent radii, or 0.3 Å with H.", "binding": "No atom of it is within bonding distance of the surface, and it has no ordinary hydrogen bond.", "pair_that_comes_nearest_to_a_bond_ang": {"adsorbate F to surface Mo": 3.12}, "height_of_its_lowest_F_over_the_outermost_O_ang": 1.85, "its_most_changed_bonds_free_and_adsorbed_ang": {"C–F": [[1.338, 1.35], [1.339, 1.35], [1.338, 1.329]], "C–H": [[1.091, 1.089]]}, "largest_move_in_the_slab_but_for_H_ang": {"O": 0.01}, "shortest_distance_to_its_periodic_images_ang": 8.72}, "parts_of_the_energy_eV": {"straining_the_slab": 0.0, "straining_the_adsorbate": 0.01, "joining_the_two_in_those_shapes": -0.38}, "rVV10's_term_within_the_whole_eV": -0.21, "bader_charges_e": {"net_on_the_adsorbate's_atoms": -0.03}, "dipole_of_the_free_adsorbate_debye": 1.56, "work_function_clean_and_covered_eV": [5.17, 5.09], "d_band_centre_of_the_clean_site_from_the_fermi_level_eV": {"Mo": -0.37}, "vibrations": {"about": "Harmonic and unscaled. The slab is fixed. Modes against the surface are rough, and those under 100 cm⁻¹ aren't listed.", "free_per_cm": [3102, 1376, 1375, 1133, 1128, 1125, 696, 503, 503], "adsorbed_per_cm": [3136, 1378, 1359, 1154, 1097, 1062, 688, 501, 500], "change_of_zero_point_energy_on_adsorption_eV": 0.01}, "other_relaxed_structures": [{"binding": "No atom of it is within bonding distance of the surface, and it has no ordinary hydrogen bond.", "energy_from_the_same_zero_eV": -0.33}], "structure": {"about": "In Å, from the slab's nearest atom, with z along the outward normal.", "cell_ang": [[10.891, 0.0, 0.0], [-3.63, 10.268, 0.0], [0.0, 0.0, 25.0]], "adsorbate": ["C -2.03 0.44 2.38", "H -1.02 0.76 2.12", "F -2.94 1.27 1.84", "F -2.22 0.40 3.69", "F -2.27 -0.79 1.88"], "nearest_atoms_of_the_slab": ["O 0.00 0.00 0.00", "O -0.90 2.56 0.00", "Mo -2.33 1.73 -1.19", "Mo -1.42 -0.84 -1.19", "O -5.45 0.00 -0.01", "O -4.54 -2.57 -0.01", "Mo -4.02 -0.95 -1.13", "Mo -4.93 1.62 -1.13", "Mo 0.53 1.62 -1.13", "O -6.36 2.56 -0.01"]}}, "as_the_other_functionals_relaxed_it": {"rev-vdW-DF2": {"lattice_longer_by_percent": 0.1, "distance_from_its_F_to_Mo_ang": 3.35}, "vdW-DF2": {"lattice_longer_by_percent": 2.7, "distance_from_its_F_to_Mo_ang": 3.41}}, "orbital_levels_from_the_vacuum_eV": {"about": "An empty level within 1.2 eV of the vacuum is left out.", "r²SCAN+rVV10": {"free_adsorbate": {"highest_filled": -9.95}}}, "runs_below": "They are those on the slab with its adsorbate, and any that ran out of memory. The references' had like inputs, and are left out with their warnings. The first steps were stopped after six on purpose, which the DFT code can call a failure.", "run_times": ["relaxations with a learned potential, and not DFT (77 atoms): 12 s on one shared H100.", "search for poses with the learned potential PET-MAD-S 1.6.0 and D3 (77 atoms): 683 s on 16 vCPUs (Intel Xeon).", "r²SCAN+rVV10 first steps from several poses in the DFT code, 3 runs (77 atoms): 866 to 4,737 s each on 8 vCPUs (AMD EPYC, Intel Xeon).", "r²SCAN+rVV10 relaxation, 4 runs (77 atoms): 280 to 616 s each on 8 vCPUs (AMD EPYC).", "r²SCAN+rVV10 forces at displaced structures, for vibrations, in the DFT code (77 atoms): 5,416 s on 8 vCPUs (Intel Xeon).", "run in the DFT code that needed more memory, 2 runs: 453 to 553 s each on 8 vCPUs (AMD EPYC).", "r²SCAN+rVV10 single point (77 atoms): 250 s on 16 vCPUs (AMD EPYC).", "r²SCAN+rVV10 single point (77 atoms): 477 s on 8 vCPUs (Intel Xeon).", "rev-vdW-DF2 relaxation (77 atoms): 457 s on 8 vCPUs (Intel Xeon).", "rev-vdW-DF2 single point (77 atoms): 116 s on 8 vCPUs (Intel Xeon).", "vdW-DF2 relaxation (77 atoms): 529 s on 8 vCPUs (AMD EPYC).", "vdW-DF2 single point (77 atoms): 122 s on 8 vCPUs (AMD EPYC)."]}